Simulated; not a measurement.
{"formula": "GaCrSbO6", "space_group": "P4_2nm", "property": "Bader charges", "method": {"name": "r²SCAN+U (U = 1 eV on Cr), with Bader's analysis of the density", "program": "our DFT code", "known_error": "In our tests on over 100 crystals, our DFT code's and VASP's mean charges of an element differed by 0.01 e in the median, and by about 0.3 e at most, in perchlorates, where our DFT code's match a calculation with all the electrons."}, "notes": ["A Bader charge is not an oxidation state: in a salt it's usually smaller, and in an alloy it also counts how the atoms share the space.", "Our own script averages the atoms' charges, and gives any maximum of the density on a bond between two like atoms of a non-metal or metalloid to those atoms.", "The values leave out spin–orbit coupling.", "The remaining notes are on the crystal's structure and ground state.", "r²SCAN+U can choose the wrong magnetic order, or give one to a crystal that really has none."], "caution": "The crystal's structure or ground state is in some doubt; see the notes after the results.", "values": {"mean_charges_e": {"Ga": 2.06, "Cr": 2.14, "Sb": 3.1, "O": -1.22}, "mean_basin_volumes_Å3": {"Ga": 6.9, "Cr": 6.8, "Sb": 8.9, "O": 11.7}}, "structure": {"cell": {"a": 4.528, "c": 9.055}, "sites": [["Ga", "2a", 0, 0, 0], ["Cr", "2a", 0, 0, 0.3319], ["Sb", "2a", 0, 0, 0.6651], ["O", "4c", 0.1921, 0.1921, 0.1686], ["O", "4c", 0.1942, 0.1942, 0.4945], ["O", "4c", 0.2029, 0.2029, 0.8325]], "relaxed_in": "r²SCAN+U (U = 1 eV on Cr)", "starting_structure": "a calculated one from the Alexandria database"}, "ground_state": {"method": "r²SCAN+U", "program": "our DFT code", "energy_above_hull_meV_per_atom": 27, "magnetic_order": "antiferromagnetic", "kind_of_order_is_decided_in_this_method": false}, "notes_on_the_results": {"notes": ["The remaining notes are on the crystal's structure and ground state.", "The magnetic order is undecided, since the lowest states are too close to rank with confidence.", "The gap depends on the order: in r²SCAN+U and on the same k-points, another state, with a net moment of 2.0 μB per formula unit, has a gap that is 0.29 eV narrower.", "In our tests on oxides of tetravalent or pentavalent Cr, so narrow a gap in r²SCAN with a U was typically a quarter of HSE06's. So it may be several times too narrow, though the only one that we could set against measurement was too wide."]}, "run_times": {"this_property": ["Our DFT code, r²SCAN+U single point with Bader charges (36 atoms, 100 k-points, spin-polarised): 33 s on 16 vCPUs (AMD EPYC)."]}}